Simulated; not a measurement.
{"formula": "BaPbSi2O6", "space_group": "Cmcm", "property": "phonon spectrum", "method": {"name": "harmonic phonons by finite displacements in r²SCAN", "program": "The DFT code for the forces and phonopy 4.13 for the interpolation, with our own scripts for the force constants and sums", "known_error": "In our tests of r²SCAN on insulators without moments, the highest optical frequency at Γ, without any longitudinal shift, was typically 1.3% from the measured one (91 crystals) and the entropy at 298 K 1.2% (62), with nine in ten within about 6 and 4%, but one soft polar mode was 30% too low."}, "notes": ["The force constants are from frozen waves at 6 distinct wavevectors, on a superlattice that is at least 11 Å across.", "The LO–TO splitting is from Born charges and ε∞ found by perturbation theory with r²SCAN.", "The optical frequencies at Γ are without the shift of the longitudinal modes.", "The sums over the modes are given whether or not the crystal survives to each temperature, and leave out anharmonicity and thermal expansion.", "An instability between the calculated wavevectors could be missed, as could a weak one to a uniform strain.", "The Debye temperature is that of a Debye spectrum with the same mean frequency, and can lie far from the usual one, which rests on the sound waves.", "The dispersion's lines are in the reciprocal axes of the conventional cell, and run from Γ up to the wave that doubles the primitive cell. A point with * is interpolated, which is least sure for the lowest branches, and can make a real mode imaginary. At ζ = 0 the longitudinal modes have their shift for that direction.", "Wavevectors q are in the reciprocal axes of the conventional cell. After ≡ comes the shortest equivalent one.", "The vibrations are calculated without spin–orbit coupling, which can shift them with such heavy atoms.", "The remaining notes are on the crystal's structure and ground state.", "The gap in r²SCAN is typically 20 to 30% too narrow, by our tests.", "With spin–orbit coupling a gap in r²SCAN is usually too narrow, so it needn't be nearer the real one than the gap without."], "caution": "Some of these results are doubtful; see the notes after them.", "structure": {"cell": {"a": 5.527, "b": 15.481, "c": 7.326}, "sites": [["Ba", "4c", 0, 0.281, 0.25], ["Pb", "4c", 0, 0.5743, 0.25], ["Si", "8f", 0, 0.1043, 0.5298], ["O", "4a", 0, 0, 0], ["O", "4c", 0, 0.876, 0.25], ["O", "16h", 0.2422, 0.1476, 0.0504]], "relaxed_in": "r²SCAN", "starting_structure": "a measured one from the Crystallography Open Database"}, "values": {"has_imaginary_modes": null, "highest_frequency_cm-1": 1160, "optical_frequencies_at_gamma_cm-1": [51, 53, 66, 76, 77, 79, 87, 92, 96, 100, 104, 110, 115, 124, 145, 152, 165, 170, 185, 185, 199, 202, 269, 313, 333, 336, 342, 356, 356, 372, 384, 385, 414, 418, 424, 429, 432, 461, 464, 477, 497, 579, 636, 646, 748, 882, 922, 945, 949, 949, 958, 963, 969, 1033, 1079, 1106, 1116], "highest_longitudinal_frequency_at_gamma_cm-1": 1160, "frequencies_at_zone_boundary_cm-1": {"q = (1/2, 1/2, 1/2)": [17, 17, 59, 59, 76, 76, 79, 79, 93, 93, 103, 103, 111, 111, 124, 124, 148, 148, 166, 166, 214, 214, 246, 246, 254, 254, 291, 291, 329, 329, 358, 358, 366, 366, 408, 408, 424, 424, 466, 466, 483, 483, 498, 498, 575, 575, 697, 697, 890, 890, 939, 939, 973, 973, 1017, 1017, 1063, 1063, 1112, 1112], "q = (0, 0, 1/2)": [18, 18, 40, 40, 56, 56, 67, 67, 78, 78, 105, 105, 112, 112, 114, 114, 124, 124, 172, 172, 172, 172, 191, 191, 250, 250, 323, 323, 341, 341, 364, 364, 368, 368, 391, 391, 421, 421, 465, 465, 478, 478, 496, 496, 591, 591, 706, 706, 928, 928, 948, 948, 948, 948, 960, 960, 1077, 1077, 1124, 1124], "q = (1, 0, 1/2) ≡ (0, 1, 1/2)": [25, 25, 57, 57, 71, 71, 72, 72, 78, 78, 90, 90, 113, 113, 115, 115, 134, 134, 180, 180, 181, 181, 194, 194, 249, 249, 322, 322, 326, 326, 344, 344, 377, 377, 381, 381, 419, 419, 465, 465, 482, 482, 510, 510, 596, 596, 708, 708, 920, 920, 948, 948, 949, 949, 960, 960, 1067, 1067, 1138, 1138], "q = (1, 0, 0) ≡ (0, 1, 0)": [31, 39, 47, 48, 56, 76, 76, 81, 87, 89, 95, 97, 97, 98, 119, 134, 134, 145, 153, 176, 181, 185, 193, 194, 203, 273, 311, 314, 317, 333, 356, 373, 373, 381, 384, 417, 419, 422, 429, 435, 461, 475, 479, 550, 587, 636, 650, 754, 883, 919, 944, 949, 950, 960, 961, 973, 1033, 1077, 1110, 1160], "q = (1/2, 1/2, 0)": [41, 54, 57, 68, 69, 69, 71, 83, 92, 95, 99, 106, 108, 124, 125, 125, 151, 165, 170, 180, 195, 196, 197, 258, 265, 265, 308, 312, 326, 342, 351, 352, 361, 383, 386, 397, 417, 428, 435, 442, 478, 485, 491, 516, 572, 637, 638, 738, 867, 903, 915, 965, 967, 970, 1014, 1033, 1045, 1077, 1105, 1117]}, "dispersion_cm-1": {"(ζ, 0, 0)": {"ζ = 0": [0, 0, 0, 51, 53, 66, 76, 77, 79, 92, 96, 97, 100, 104, 110, 115, 124, 145, 152, 165, 171, 185, 199, 202, 259, 269, 313, 333, 336, 342, 356, 356, 384, 385, 386, 414, 418, 424, 429, 432, 461, 464, 495, 497, 579, 636, 646, 748, 882, 922, 945, 949, 949, 963, 969, 1033, 1061, 1079, 1106, 1116], "ζ = 1/2*": [53, 55, 57, 63, 64, 72, 76, 79, 94, 95, 99, 107, 109, 118, 125, 130, 150, 165, 170, 178, 194, 194, 199, 258, 265, 265, 311, 313, 328, 336, 352, 354, 362, 376, 388, 397, 417, 428, 435, 446, 478, 480, 494, 516, 572, 637, 638, 738, 867, 903, 915, 965, 967, 970, 1013, 1033, 1048, 1077, 1105, 1116], "ζ = 1": [31, 39, 47, 48, 56, 76, 76, 81, 87, 89, 95, 97, 97, 98, 119, 134, 134, 145, 153, 176, 181, 185, 193, 194, 203, 273, 311, 314, 317, 333, 356, 373, 373, 381, 384, 417, 419, 422, 429, 435, 461, 475, 479, 550, 587, 636, 650, 754, 883, 919, 944, 949, 950, 960, 961, 973, 1033, 1077, 1110, 1160]}, "(0, ζ, 0)": {"ζ = 0": [0, 0, 0, 51, 53, 66, 76, 77, 79, 87, 92, 96, 100, 104, 110, 115, 133, 145, 152, 165, 170, 185, 199, 202, 216, 269, 313, 333, 336, 342, 356, 356, 372, 384, 385, 417, 418, 424, 429, 432, 461, 464, 477, 555, 579, 636, 655, 748, 882, 922, 945, 949, 956, 958, 963, 969, 1033, 1079, 1106, 1160], "ζ = 1/2*": [20, 27, 47, 48, 54, 60, 76, 80, 87, 92, 93, 96, 99, 99, 115, 124, 133, 145, 153, 172, 173, 185, 198, 200, 206, 271, 313, 324, 324, 340, 348, 369, 377, 380, 384, 417, 419, 423, 429, 434, 462, 469, 478, 552, 584, 636, 652, 751, 883, 920, 944, 949, 952, 958, 962, 971, 1033, 1078, 1108, 1160], "ζ = 1": [31, 39, 47, 48, 56, 76, 76, 81, 87, 89, 95, 97, 97, 98, 119, 134, 134, 145, 153, 176, 181, 185, 193, 194, 203, 273, 311, 314, 317, 333, 356, 373, 373, 381, 384, 417, 419, 422, 429, 435, 461, 475, 479, 550, 587, 636, 650, 754, 883, 919, 944, 949, 950, 960, 961, 973, 1033, 1077, 1110, 1160]}, "(0, 0, ζ)": {"ζ = 0": [0, 0, 0, 51, 53, 66, 76, 77, 79, 87, 92, 96, 100, 110, 111, 115, 124, 145, 152, 170, 185, 185, 199, 202, 211, 273, 313, 333, 336, 342, 356, 356, 372, 384, 385, 414, 418, 424, 429, 452, 464, 477, 497, 518, 579, 636, 646, 748, 915, 922, 945, 949, 949, 958, 963, 969, 1066, 1079, 1116, 1133], "ζ = 1/4*": [21, 27, 52, 57, 59, 59, 68, 69, 74, 84, 90, 97, 106, 106, 116, 116, 121, 122, 169, 170, 178, 187, 196, 201, 219, 261, 324, 335, 339, 342, 351, 362, 370, 370, 395, 400, 410, 429, 461, 461, 462, 473, 493, 514, 580, 615, 671, 736, 920, 927, 945, 946, 949, 958, 962, 962, 1070, 1080, 1118, 1130], "ζ = 1/2": [18, 18, 40, 40, 56, 56, 67, 67, 78, 78, 105, 105, 112, 112, 114, 114, 124, 124, 172, 172, 172, 172, 191, 191, 250, 250, 323, 323, 341, 341, 364, 364, 368, 368, 391, 391, 421, 421, 465, 465, 478, 478, 496, 496, 591, 591, 706, 706, 928, 928, 948, 948, 948, 948, 960, 960, 1077, 1077, 1124, 1124]}}, "density_of_states": {"bin_width_cm-1": 100, "percent_of_modes": [19, 18, 7, 16, 12, 4, 3, 2, 2, 10, 5, 3]}, "mean_frequency_cm-1": 418, "mean_frequency_by_element_cm-1": {"Ba": 94, "Pb": 92, "Si": 594, "O": 467}, "debye_temperature_of_the_mean_frequency_K": 801, "widest_gap_cm-1": 113, "branch_groups": [{"branches": 26, "range_cm-1": [0, 273], "kinetic_energy_percent": {"O": 45, "Ba": 23, "Pb": 23}}, {"branches": 18, "range_cm-1": [291, 555], "kinetic_energy_percent": {"O": 82, "Si": 17}}, {"branches": 4, "range_cm-1": [567, 754], "kinetic_energy_percent": {"Si": 65, "O": 35}}, {"branches": 10, "range_cm-1": [867, 1080], "kinetic_energy_percent": {"O": 66, "Si": 34}}, {"branches": 2, "range_cm-1": [1104, 1160], "kinetic_energy_percent": {"O": 83, "Si": 16}}], "zero_point_energy_meV_per_atom": 77.7, "vibrational_free_energy_meV_per_atom": {"50 K": 77, "100 K": 74, "200 K": 62, "298 K": 43, "600 K": -51, "1000 K": -227}, "vibrational_entropy_J_per_K_mol_atoms": {"50 K": 2.9, "100 K": 7.7, "200 K": 15.8, "298 K": 22.2, "600 K": 36.3, "1000 K": 48.1}, "isochoric_heat_capacity_J_per_K_mol_atoms": {"50 K": 4.9, "100 K": 9.1, "200 K": 14.5, "298 K": 17.7, "600 K": 22.2, "1000 K": 23.8}, "isochoric_specific_heat_at_298_K_J_per_g_K": 0.356, "mean_on_site_force_constant_N_per_m": {"Ba": 86, "Pb": 152, "Si": 749, "O": 304}, "rms_displacement_along_one_axis_at_298_K_Å": null, "rms_displacement_along_one_axis_at_0_K_Å": null, "rms_displacement_by_axis_at_298_K_Å": null}, "ground_state": {"method": "r²SCAN", "program": "dft", "energy_above_hull_meV_per_atom": 0, "magnetic_order": "none"}, "notes_on_the_results": {"notes": ["The zone's boundary is listed only where a wave doubles the cell. The softest mode there has 49% of its kinetic energy on Pb and 44% on O. O moves furthest.", "A mode at Γ or on the zone's boundary is too soft, beside the calculation's noise, to be sure of its frequency or that it's real, so the displacements are unsettled and may be far off, and the sums at 50 to 200 K are less sure than the rest."]}, "run_times": {"this_property": ["r²SCAN single point, 21 runs (20 atoms, 48 k-points): 22 to 33 s each on 4 vCPUs (AMD EPYC), summing to 9.9 min.", "r²SCAN single point, 62 runs (40 atoms, 24 k-points): 17 to 27 s each on 16 vCPUs, summing to 21 min.", "r²SCAN DFPT permittivity and Born charges with their ground state (20 atoms, 36 k-points, further k-points of its own for the field's response): 14 s on 16 vCPUs (AMD EPYC).", "phonopy, phonon spectrum and thermal properties from given force constants (20 atoms): 14 s on 4 vCPUs (Intel Xeon).", "phonopy, phonon density of states from given force constants (20 atoms): 5 s on 4 vCPUs (Intel Xeon).", "phonopy, phonon dispersion from given force constants (20 atoms): 2 s on 4 vCPUs (Intel Xeon).", "Together these used 6.3 vCPU-hours."]}}